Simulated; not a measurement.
{"formula": "Y3Rh9Sn3Si2", "space_group": "P-62m", "property": "relaxed structure and formation energy", "method": {"name": "r²SCAN", "program": "dft", "known_error": "On alloys and other crystals with few anions or none in our tests, it missed measured formation enthalpies by 0.05 eV per atom and volumes by 1.5% on average. Its competing phases and elements may have used one too. Put on one zero, their energies agreed within 0.13 meV per atom in nine of ten, but about one magnetic run in fifty ended in another state."}, "notes": ["A learned potential took the relaxation's first steps, and DFT finished it. No distortion of lower symmetry was looked for, except any that an order of spins or orbitals brings, so the crystal may be unstable against one.", "The values with spin–orbit coupling rest on a further run, with no atom moved. All the others leave it out.", "The hull is built from a list of measured and predicted phases of these elements, in the same method. Most of those were relaxed by a learned potential and then loosely by DFT, which in a few left the potential's cell as it was.", "In our tests the cohesive energies of 22 transition metals missed by 0.4 eV per atom on average, and a compound carries its elements' errors in proportion.", "The states at the Fermi level are averaged over about 0.1 eV.", "A label such as Rh1 counts that element's sites, in the structure's order.", "Our list of phases has no other structure of this formula, so none was compared.", "r²SCAN puts grey tin, the reference for Sn, about 0.1 eV per atom too far below white tin, the metal (against the real difference in Mehl et al., arXiv:2010.07168). So a metal's formation energy can be about 0.1 eV too high for each Sn atom, as our fit to measured intermetallics also finds, with a wide scatter. That changes its energy above the hull only where elemental Sn is a competing phase."], "values": {"formation_energy_eV_per_atom": -0.929, "energy_above_hull_meV_per_atom": 0, "cohesive_energy_eV_per_atom": 5.66, "band_gap_eV": 0.0, "states_at_fermi_level_per_eV_per_atom": 0.18, "unenhanced_sommerfeld_coefficient_mJ_per_K2_per_mol_of_atoms": 0.43, "density_g_per_cm3": 9.28, "volume_Å3_per_atom": 16.89, "magnetic_order": "none", "formation_energy_with_spin_orbit_eV_per_atom": -0.925, "band_gap_with_spin_orbit_eV": 0.0, "states_at_fermi_level_with_spin_orbit_per_eV_per_atom": 0.19, "dimensions_of_bonding": 3, "is_polar": false, "nearest_neighbours_Å": {"Rh–Si": 2.4, "Rh–Sn": 2.71, "Y–Rh": 2.88}, "neighbours": {"Y": "10 Rh (2 at 2.88, 4 at 3.11 and 4 at 3.13 Å), 2 Si at 2.98 Å, 2 Sn at 3.39 Å and 2 Y at 3.48 Å [1 more Sn at 3.52 Å]", "Rh1": "4 Sn at 2.71 Å, 4 Rh (2 at 2.76 and 2 at 3.02 Å) and 2 Y at 2.88 Å", "Rh2": "2 Si at 2.40 Å (93° apart), 2 Sn at 2.76 Å, 4 Rh (2 at 2.85, 1 at 3.02 and 1 at 3.12 Å) and 4 Y (2 at 3.11 and 2 at 3.13 Å)", "Sn": "8 Rh (4 at 2.71 and 4 at 2.76 Å) and 2 Y at 3.39 Å [1 more Y at 3.52 Å]", "Si": "6 Rh at 2.40 Å and 3 Y at 2.98 Å"}, "shortest_distances_of_other_pairs_Å": {"Sn–Sn": 3.48, "Si–Si": 3.48, "Sn–Si": 3.79}, "lowest_mixture_of_other_formulas": [{"formula": "Y2Rh12Si7", "space_group": "P-3", "share_of_atoms": 0.353, "formation_energy_eV_per_atom": -1.022, "structure_is_from": "Alexandria"}, {"formula": "Y4Rh7Sn6", "space_group": "Im-3m", "share_of_atoms": 0.327, "formation_energy_eV_per_atom": -0.865, "structure_is_by_analogy": true}, {"formula": "YRh4Sn2", "space_group": "Pnma", "share_of_atoms": 0.214, "formation_energy_eV_per_atom": -0.653, "structure_is_by_analogy": true}, {"formula": "YRh2", "space_group": "Fd-3m", "share_of_atoms": 0.106, "formation_energy_eV_per_atom": -0.774, "structure_is_from": "the Materials Project"}], "energy_above_that_mixture_meV_per_atom": -64}, "structure": {"cell": {"a": 9.755, "c": 3.484}, "sites": [["Y", "3f", 0.3989, 0, 0], ["Rh", "3g", 0.1636, 0, 0.5], ["Rh", "6k", 0.1847, 0.7018, 0.5], ["Sn", "3f", 0.7596, 0, 0], ["Si", "2c", "1/3", "2/3", 0]], "relaxed_in": "r²SCAN", "before_relaxation": {"source": "a calculated one from the Materials Cloud three-dimensional crystals database, as copied in the data set Massive Atomic Diversity", "space_group": "P-62m", "cell": {"a": 9.656, "c": 3.473}, "sites": [["Y", "3f", 0.3997, 0, 0], ["Rh", "3g", 0.1643, 0, 0.5], ["Rh", "6k", 0.1842, 0.7022, 0.5], ["Sn", "3f", 0.76, 0, 0], ["Si", "2c", "1/3", "2/3", 0]]}}, "notes_on_the_results": {"notes": ["The formation energy is relative to hcp Y (ferromagnetic in r²SCAN, unlike the real metal; the moments lower it by about 40 meV per atom), fcc Rh, grey Sn and diamond Si.", "The relaxed crystal is itself among the listed phases, one built by analogy with a form of Ho₃Rh₉Sn₃Si₂.", "No lower state came from starting with parallel spins.", "Its electrons could fill whole bands, but these overlap the next by at least 1.64 eV."]}, "run_times": {"relaxation_and_ground_state": ["r²SCAN single point, 5 runs (17 atoms): from 24 s (160 k-points, light settings) to 52 s (350 k-points) on 4 vCPUs (AMD EPYC), summing to 3.4 min.", "r²SCAN relaxation (17 atoms, 176 k-points, 6 steps): 21 s on 16 vCPUs (AMD EPYC).", "r²SCAN single point with band energies (17 atoms, 176 k-points, bands at 104 k-points): 31 s on 16 vCPUs (AMD EPYC).", "r²SCAN single point with density of states (17 atoms, 81 k-points, 648-point k-mesh for the density of states): 19 s on 16 vCPUs (AMD EPYC).", "r²SCAN+SOC single point with density of states (17 atoms, 81 k-points, 648-point k-mesh for the density of states): 49 s on 16 vCPUs (AMD EPYC).", "Together these used 46 vCPU-minutes."]}}